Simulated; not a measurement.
{"formula": "NbV3Mo", "space_group": "C2/m", "property": "relaxed structure and formation energy", "method": {"name": "r²SCAN", "program": "dft", "known_error": "On magnetic metals in our tests, it missed measured formation enthalpies by 0.08 eV per atom and volumes by 2% on average. Its competing phases and elements may have used any of our builds. Put on one zero, their energies agreed within 0.13 meV per atom in nine of ten, but about one magnetic run in fifty ended in another state."}, "notes": ["A learned potential took the relaxation's first steps, and DFT finished it. No distortion of lower symmetry was looked for, except any that an order of spins or orbitals brings, so the crystal may be unstable against one.", "The hull is built from a list of measured and predicted phases of these elements, in the same method. Most of those were relaxed by a learned potential and then loosely by DFT, which in a few left the potential's cell as it was.", "In our tests the cohesive energies of 22 transition metals missed by 0.4 eV per atom on average, and a compound carries its elements' errors in proportion.", "The states at the Fermi level are averaged over about 0.1 eV.", "A label such as V1 counts that element's sites, in the structure's order.", "The formation energy is relative to bcc Nb, bcc V and bcc Mo.", "Our list of phases has no other structure of this formula, so none was compared."], "caution": "Some of these results are doubtful; see the notes after them.", "values": {"formation_energy_eV_per_atom": -0.017, "energy_above_hull_meV_per_atom": 78, "cohesive_energy_eV_per_atom": 5.23, "band_gap_eV": 0.0, "states_at_fermi_level_per_eV_per_atom": 1.16, "unenhanced_sommerfeld_coefficient_mJ_per_K2_per_mol_of_atoms": 2.73, "density_g_per_cm3": 7.69, "volume_Å3_per_atom": 14.75, "magnetic_order": "ferrimagnetic", "kind_of_order_is_decided_in_this_method": false, "net_moment_μB_per_formula_unit": 0.3, "dimensions_of_bonding": 3, "is_polar": false, "nearest_neighbours_Å": {"V–Mo": 2.59, "V–V": 2.6, "Nb–V": 2.63}, "neighbours": {"Nb": "9 V at 2.63 to 3.06 Å, 2 Nb at 3.07 Å and 3 Mo (2 at 3.11 and 1 at 3.14 Å)", "V1": "8 V (5 at 2.60 to 2.71 and 3 at 3.04 to 3.06 Å), 4 Mo (2 at 2.64 and 2 at 3.07 Å) and 2 Nb at 2.74 and 3.06 Å", "V2": "3 Mo (2 at 2.59 and 1 at 2.80 Å), 4 Nb (3 at 2.69 and 1 at 2.72 Å) and 7 V (1 at 2.70 and 6 at 3.04 to 3.22 Å)", "V3": "8 V (3 at 2.60 to 2.62 and 5 at 3.06 to 3.22 Å), 3 Nb (2 at 2.63 and 1 at 2.82 Å) and 3 Mo (1 at 2.70, 1 at 2.71 and 1 at 3.06 Å)", "Mo": "10 V at 2.59 to 3.07 Å, 1 Mo at 2.71 Å and 3 Nb (2 at 3.11 and 1 at 3.14 Å)"}, "lowest_mixture_of_other_formulas": [{"formula": "V3Mo2", "space_group": "R-3m", "share_of_atoms": 0.4, "formation_energy_eV_per_atom": -0.121, "structure_is_by_analogy": true}, {"formula": "NbV2", "space_group": "P6_3/mmc", "share_of_atoms": 0.36, "formation_energy_eV_per_atom": -0.063, "structure_is_by_analogy": true}, {"formula": "Nb2V3Mo", "space_group": "R-3m", "share_of_atoms": 0.24, "formation_energy_eV_per_atom": -0.1, "structure_is_from": "Alexandria"}], "energy_above_that_mixture_meV_per_atom": 78}, "structure": {"cell": {"a": 13.021, "b": 4.247, "c": 5.404, "beta": 99.31}, "sites": [["Nb", "4i", 0.1982, 0, 0.1437], ["V", "4i", 0.0008, 0, 0.7507], ["V", "4i", 0.1959, 0, 0.64], ["V", "4i", 0.4046, 0, 0.0496], ["Mo", "4i", 0.4009, 0, 0.5471]], "relaxed_in": "r²SCAN", "before_relaxation": {"source": "a calculated one from the Alexandria database", "space_group": "C2/m", "cell": {"a": 13.069, "b": 4.294, "c": 5.364, "beta": 98.7}, "sites": [["Nb", "4i", 0.1986, 0, 0.1459], ["V", "4i", 0.0012, 0, 0.7512], ["V", "4i", 0.1958, 0, 0.6427], ["V", "4i", 0.4052, 0, 0.052], ["Mo", "4i", 0.4012, 0, 0.5486]]}}, "notes_on_the_results": {"notes": ["Another order lies about as low in the rougher runs, and the net moment is small, so the kind of order isn't decided.", "DFT often gives a metal weak moments that the real one lacks, so this one's may not be real."]}, "run_times": {"relaxation_and_ground_state": ["The learned potential PET-OMat, first guess at the structure, which DFT may not use (10 atoms): 10 s on 4 vCPUs (AMD EPYC).", "r²SCAN single point, 2 runs (10 atoms): 19 s (240 k-points, light settings) and 63 s (72 k-points, spin-polarised) on 4 vCPUs (Intel Xeon).", "r²SCAN single point, 24 runs (spin-polarised): from 10 s (10 atoms, 240 k-points, light settings) to 5.4 min (20 atoms, 120 k-points, light settings) on 16 vCPUs (Intel Xeon), summing to 21 min.", "r²SCAN relaxation, 4 runs (spin-polarised): from 71 s (10 atoms, 750 k-points, 5 steps) to 1.7 min (20 atoms, 135 k-points, 7 steps) on 16 vCPUs (Intel Xeon), summing to 5.8 min.", "r²SCAN single point, 23 runs (spin-polarised, light settings): from 88 s (10 atoms, 240 k-points) to 5.5 min (20 atoms, 144 k-points) on 16 vCPUs (Intel Xeon), summing to 81 min.", "r²SCAN single point with band energies (10 atoms, 750 k-points, bands at 404 k-points, spin-polarised): 2.0 min on 16 vCPUs (Intel Xeon).", "Together these used 29 vCPU-hours."]}}